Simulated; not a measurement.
{"formula": "Ru2AlSi", "space_group": "P4/mmm", "property": "orbital make-up of the electronic states", "method": {"name": "r²SCAN, with Löwdin's projections of the states", "program": "our DFT code", "known_error": "In our tests on 61 crystals, our DFT code and VASP agreed within 0.05 eV on a centre and 1 point on a share nine times in ten, but another choice of orbitals often changes a share by 10 to 60% of itself, and typically moves a centre by 0.1 eV, or by 0.3 for an early metal's d and 0.7 for a metal's p."}, "notes": ["Our DFT code projects the states on free atoms' orbitals, made orthogonal by Löwdin's method, and our own script averages over energy, so counts and shares are approximate.", "A shell's centre is the mean energy of the middle 80% of its filled states, over all its element's atoms, and its marks are the means around their 10% and 90% points. Its count includes its share of the bonds, so a formally empty shell has one too.", "Energies are from the Fermi level, and states are counted down to −12 eV, or −17 for Al 3p and Si 3p. A shell may have gaps between its marks, so its centre is a mean and needn't be a level. Weight in a distant band can pull a mark far out, and the centre too.", "Densities of states are of both spins, and are converged to about 5%, except beside narrow peaks and in dips. Those at the Fermi level are averaged over about 0.1 eV, so beside a steep edge they take in its tail.", "The rest of the states lies in shells that aren't named, such as most elements' outer s, or in no orbital, as between the atoms. Most metals' empty p shells aren't projected on, so their neighbours' counts and shares take in part of that weight."], "structure": {"cell": {"a": 4.15, "c": 2.938}, "sites": [["Ru", "2e", 0, 0.5, 0.5], ["Al", "1a", 0, 0, 0], ["Si", "1c", 0.5, 0.5, 0]], "relaxed_in": "r²SCAN", "starting_structure": "a calculated one from the Open Quantum Materials Database"}, "values": {"filled_shells": {"Ru 4d": {"electrons_per_atom": 7.6, "centre_eV": -2.56, "lower_mark_eV": -5.8, "upper_mark_eV": -0.7}, "Al 3p": {"electrons_per_atom": 2.0, "centre_eV": -4.29, "lower_mark_eV": -8.9, "upper_mark_eV": -1.1}, "Si 3p": {"electrons_per_atom": 2.6, "centre_eV": -4.67, "lower_mark_eV": -7.6, "upper_mark_eV": -1.5}}, "states_at_the_fermi_level_per_eV_per_atom": 0.41, "mean_states_per_eV_per_atom_in_ranges_from_the_fermi_level": {"−1.5 to 0 eV": 0.94, "−0.3 to 0 eV": 0.57, "0 to 0.3 eV": 0.27, "0 to 1.5 eV": 0.16}, "shares_at_the_fermi_level_percent": {"Ru 4d": 82, "Al 3p": 6, "Si 3p": 6, "the rest": 6}, "states_at_the_fermi_level_per_eV_per_atom_of_its_element": {"Ru 4d": 0.67, "Al 3p": 0.098, "Si 3p": 0.096}}, "ground_state": {"method": "r²SCAN", "program": "our DFT code", "energy_above_hull_meV_per_atom": 12, "magnetic_order": "none"}, "notes_on_the_results": {"notes": ["Within 1.5 eV of the Fermi level the density of states, per eV and atom and averaged over about 0.1 eV, is highest (1.38) at −1.30 eV. It stays above half of that from −2.63 to −0.38 eV, which reaches beyond those 1.5 eV. Within 1.5 eV of the Fermi level it is lowest (0.11) at +1.40 eV.", "The remaining notes are on the crystal's structure and ground state.", "The crystal lies 12 meV per atom above another structure of this formula, one from OQMD in space group P4/mmm too but with its atoms arranged differently."]}, "run_times": {"this_property": ["Our DFT code, r²SCAN single point with density of states (4 atoms, 972 k-points, 5,632-point k-mesh for the density of states): 30 s on 4 vCPUs (Intel Xeon)."]}}